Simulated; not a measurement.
{"series": "X• + H₂O → X–OH + H (X is the site's own atom), at the dangling bond that H106 leaves in a stack of SiO₂ on Si(001) (model 3), and in stacks of the same bonding, by the channel's share of Ge", "what_changes": "the channel's share of Ge", "about": "These values are gathered from the members' own records, and the series may have further members that aren't given here. A pair of members is compared in the methods that have both. The methods disagree on it if two put it in opposite orders, each by more than any stated margin, and it's otherwise too close to tell if one is within that margin. Signs are counted likewise. A percentage is null where the mean size is within the margin. Agreement between methods doesn't show that they're right.", "quantities": [{"quantity": "the top's height over the separated reactants, with the site neutral, any molecule in the gas and any carrier at the band edge of the material that each member names, in eV", "methods_and_checks": [{"for": ["25%: a dangling bond on Si, backed by two Si and one Ge (a centre of the Pb family), with Si₀.₇₅Ge₀.₂₅"], "about": "Plane-wave PAW DFT, with waves that fade out about a cutoff of 510 eV and end at 561, the one k-point (¼, ¼, ¼) and 0.01 eV of Gaussian smearing. A learned potential proposed each route, and r²SCAN and HSE06 each relaxed its ends and its elastic band, unless a member's note says otherwise. The other hybrids are single points on HSE06's path, and the other functionals on r²SCAN's. Each member has its own lowest route, so the partner atoms can differ, as well as what the series changes. A route has a start and an end. Each is this route's own local minimum, with the reactants or the products side by side, and their lowest form can lie well under it. A site alone was relaxed once from the clean stack's structure, with no search for lower forms. Against 10 measured activation energies of H₂'s reaction with dangling bonds and of the H's loss, with zero-point terms, HSE06 was 0.35 eV off on average (16% of their size). That missed our marks, but beat predicting no change between like cases. The others' mean misses were: HISS 0.36 eV (17%), r²SCAN 0.39 eV (18%). At the Si and Ge of a channel, its barriers counted from H₂ in the gas were on average 0.33 eV too low (21%), and its energies to free an H atom 0.48 eV too high (18%). Some of the measured barriers count from H₂ dissolved in the oxide, which could move that first error by 0.1 eV (6%) either way. Those are all in Si, SiGe, SiC or SiO₂, and no other material's, passivant's or step's energy was checked. On SiO₂ on strained Si₀.₇₅Ge₀.₂₅(001): The disorder of so small a cell leaves a built-in field of about 0.5 V/nm in the film, in HSE06, which shifts its levels with depth. The alloy's order has two planes of pure Si and two of half Ge in turn, which a trend with depth will follow. The three planes beside interface 2 have no Ge."}, {"for": ["50%: a dangling bond on Si, backed by two Si and one Ge (a centre of the Pb family), with Si₀.₅Ge₀.₅"], "about": "Plane-wave PAW DFT, with waves that fade out about a cutoff of 510 eV and end at 561, the one k-point (¼, ¼, ¼) and 0.01 eV of Gaussian smearing. A learned potential proposed each route, and r²SCAN and HSE06 each relaxed its ends and its elastic band, unless a member's note says otherwise. The other hybrids are single points on HSE06's path, and the other functionals on r²SCAN's. Each member has its own lowest route, so the partner atoms can differ, as well as what the series changes. A route has a start and an end. Each is this route's own local minimum, with the reactants or the products side by side, and their lowest form can lie well under it. A site alone was relaxed once from the clean stack's structure, with no search for lower forms. Against 10 measured activation energies of H₂'s reaction with dangling bonds and of the H's loss, with zero-point terms, HSE06 was 0.35 eV off on average (16% of their size). That missed our marks, but beat predicting no change between like cases. The others' mean misses were: HISS 0.36 eV (17%), r²SCAN 0.39 eV (18%). At the Si and Ge of a channel, its barriers counted from H₂ in the gas were on average 0.33 eV too low (21%), and its energies to free an H atom 0.48 eV too high (18%). Some of the measured barriers count from H₂ dissolved in the oxide, which could move that first error by 0.1 eV (6%) either way. Those are all in Si, SiGe, SiC or SiO₂, and no other material's, passivant's or step's energy was checked. On SiO₂ on strained Si₀.₅Ge₀.₅(001): The disorder of so small a cell leaves a built-in field of about 0.5 V/nm in the film, in HSE06, which shifts its levels with depth."}], "members": [{"member": "25%: a dangling bond on Si, backed by two Si and one Ge (a centre of the Pb family), with Si₀.₇₅Ge₀.₂₅", "note": "In HSE06 and r²SCAN the H that is given off ends bonded to Si90, and not as a free atom.", "HSE06": 0.89, "HISS": 0.96, "LC-ωPBE": 0.99, "r²SCAN": 0.68, "r²SCAN+rVV10": 0.49, "RPBE": 1.25}, {"member": "50%: a dangling bond on Si, backed by two Si and one Ge (a centre of the Pb family), with Si₀.₅Ge₀.₅", "note": "In HSE06 and r²SCAN the step between the relaxed ends differs from its name, as Si100–O209 is bonded at both ends. In HSE06 and r²SCAN the H that is given off ends bonded to Si90, and not as a free atom. In HSE06 and r²SCAN an atom over 5 Å away moves by over 0.4 Å between the ends, so the energies may include a change in the stack itself. In r²SCAN another route's start, with the reactants placed otherwise, lies 0.06 eV under this one's, so the barrier from there is that much higher.", "HSE06": 0.89, "HISS": 0.96, "LC-ωPBE": 1.0, "r²SCAN": 0.68, "r²SCAN+rVV10": 0.49, "RPBE": 1.26}], "agreement": {"margin": 0.05, "all methods": {"on_each_member's_sign": {"agree": 2, "disagree": 0}, "on_each_pair's_order": {"agree": 0, "disagree": 0, "too_close_to_tell": 1}}, "HISS against HSE06": {"on_each_member's_sign": {"agree": 2, "disagree": 0}, "on_each_pair's_order": {"agree": 0, "disagree": 0, "too_close_to_tell": 1}, "mean_difference": 0.07, "mean_absolute_difference_as_percent_of_the_mean_size": 7.9, "mean_absolute_difference_in_changes_between_members_as_percent_of_their_mean_size": null}, "LC-ωPBE against HSE06": {"on_each_member's_sign": {"agree": 2, "disagree": 0}, "on_each_pair's_order": {"agree": 0, "disagree": 0, "too_close_to_tell": 1}, "mean_difference": 0.105, "mean_absolute_difference_as_percent_of_the_mean_size": 11.8, "mean_absolute_difference_in_changes_between_members_as_percent_of_their_mean_size": null}, "r²SCAN against HSE06": {"on_each_member's_sign": {"agree": 2, "disagree": 0}, "on_each_pair's_order": {"agree": 0, "disagree": 0, "too_close_to_tell": 1}, "mean_difference": -0.21, "mean_absolute_difference_as_percent_of_the_mean_size": 23.6, "mean_absolute_difference_in_changes_between_members_as_percent_of_their_mean_size": null}, "r²SCAN+rVV10 against HSE06": {"on_each_member's_sign": {"agree": 2, "disagree": 0}, "on_each_pair's_order": {"agree": 0, "disagree": 0, "too_close_to_tell": 1}, "mean_difference": -0.4, "mean_absolute_difference_as_percent_of_the_mean_size": 44.9, "mean_absolute_difference_in_changes_between_members_as_percent_of_their_mean_size": null}, "RPBE against HSE06": {"on_each_member's_sign": {"agree": 2, "disagree": 0}, "on_each_pair's_order": {"agree": 0, "disagree": 0, "too_close_to_tell": 1}, "mean_difference": 0.365, "mean_absolute_difference_as_percent_of_the_mean_size": 41.0, "mean_absolute_difference_in_changes_between_members_as_percent_of_their_mean_size": null}}}]}